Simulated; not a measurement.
{"formula": "Ca2ZnSbP", "space_group": "P2_1/m", "property": "spin–orbit splittings at the band edges", "method": {"name": "r²SCAN with spin–orbit coupling", "program": "dft", "known_error": "In our tests on 11 semiconductors with no atom heavier than tellurium, r²SCAN's split-off energies were typically 5% under the measured ones (in Carrier and Wei, arXiv:cond-mat/0403409), while its gaps are usually too narrow, and its spin splittings have had only one test against measurement (Sakano et al., arXiv:1205.3005)."}, "notes": ["The bands, and so the gap, were made self-consistent with spin–orbit coupling, with no atom moved.", "The crystal has an inversion, which with time reversal keeps every level twofold, so no band's spins are split.", "Coordinates of k are in the reciprocal axes of the conventional cell.", "The remaining notes are on the crystal's structure and ground state.", "Without spin–orbit coupling, a narrow gap in r²SCAN+rVV10 of a compound of Sb, Te, Hg or Tl can be too wide as well as too narrow."], "values": {"r²SCAN_gap_without_the_coupling_eV": 0.63, "r²SCAN_gap_with_the_coupling_eV": 0.61, "valence_top_at": "Γ", "conduction_bottom_at": "near k = (0.29, 0.5, −0.12)", "valence_spin_splitting_meV": 0, "valence_spin_splitting_coefficient_α_eV_Å": 0, "conduction_spin_splitting_meV": 0, "conduction_spin_splitting_coefficient_α_eV_Å": 0}, "structure": {"cell": {"a": 7.346, "b": 4.26, "c": 8.745, "beta": 106.33}, "sites": [["Ca", "2e", 0.1788, 0.25, 0.3925], ["Ca", "2e", 0.2184, 0.25, 0.9718], ["Zn", "2e", 0.5114, 0.25, 0.734], ["Sb", "2e", 0.7028, 0.25, 0.3032], ["P", "2e", 0.8297, 0.25, 0.8224]], "relaxed_in": "r²SCAN+rVV10", "starting_structure": "a calculated one from the Alexandria database"}, "ground_state": {"method": "r²SCAN+rVV10", "program": "dft", "energy_above_hull_meV_per_atom": 44, "magnetic_order": "none"}, "notes_on_the_results": {"notes": ["Without the coupling, neither edge is a threefold level that lies clear of the other bands, so no split-off energy is given."]}, "run_times": {"this_property": ["r²SCAN single point, 2 runs (10 atoms): 7 s (36 k-points) and 13 s (150 k-points) on 4 vCPUs (AMD EPYC).", "r²SCAN single point with band energies (10 atoms, 96 k-points, bands at 161 k-points): 11 s on 16 vCPUs (AMD EPYC).", "r²SCAN single point with band energies, 4 runs (10 atoms, 96 k-points): from 11 s to 15 s (both of those: bands at 15 k-points) on 4 vCPUs (AMD EPYC), summing to 54 s.", "r²SCAN+SOC single point with band energies (10 atoms, 60 k-points, with a search for the band edges over many further k-points): 23 s on 16 vCPUs (AMD EPYC).", "Together these used 14 vCPU-minutes."]}}